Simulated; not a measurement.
{"formula": "SnO2", "space_group": "P4_2/mnm", "property": "a dopant's or impurity's charge states, levels and formation energy", "of": {"defect": "interstitial W"}, "series": ["Guests between the atoms in SnO2 (P4_2/mnm)", "W between the atoms in different crystals"], "results": {"r²SCAN": {"method": {"name": "r²SCAN supercell at one k-point, searched from several starting structures in PBEsol, with more supplied afterwards, corrected for its size, and set against HSE06's band edges, with the energies of the states that are stable or nearly so from a larger supercell of 144 atoms", "program": "VASP 6.6.1 for the supercells and the alignment of the band edges, and our DFT code for the host's permittivities, gap in HSE06 and competing phases, with our own scripts for the search, the relaxations and the size correction", "known_error": "As it's run here, against 10 measured levels of interstitials (all in Si or Ge), this method was 0.08 eV off on average, or 7% of the gap (18% at worst), where guessing mid-gap is 27% off. Any that it didn't find in the gap (2) count as at its edge. That passed our mark. As it's run here, against 33 measured levels of 4d and 5d metals on a site (21 in Si or Ge), this method was 0.18 eV off on average, or 14% of the gap (35% at worst), and mostly too high, where guessing mid-gap is 26% off. Any that it didn't find in the gap (5) count as at its edge. That passed our mark. The tests of the method as it's run here weren't blind: the calculation, and our rules for which values count, were refined after results on those cases had been seen, though nothing was fitted to them. Formation energies were checked only for 8 interstitial 3d metals in Si, and were 0.43 eV (16%) from measured ones on average, and mostly too low.", "formation_energies": "They are VASP's, all lowered by 0.55 eV, which is our DFT code's difference from it on single points at a charge of +5, each with its own elements. That is because VASP's PAW files here are lighter. At a charge of +3 the shifted energy still lies about 0.22 eV below our DFT code's. The codes' difference can change with the guest's valence and bonds, so at another charge most of that shift may not apply."}, "values": {"host_band_gap_in_HSE06_eV": 2.85, "stable_charges": [6, 5, 4, 3, 2], "further_charges_may_be_stable": true, "transition_levels": [{"charges": "+6/+5", "above_valence_band_eV": 0.82, "below_conduction_band_eV": 2.03}, {"charges": "+5/+4", "above_valence_band_eV": 1.61, "below_conduction_band_eV": 1.24}, {"charges": "+4/+3", "above_valence_band_eV": 2.06, "below_conduction_band_eV": 0.79}, {"charges": "+3/+2", "above_valence_band_eV": null, "below_conduction_band_eV": null}], "formation_energy_with_fermi_level_at_valence_band_top_eV": {"+6": -7.45, "+5": -6.62, "+4": -5.02, "+3": -2.96, "+2": null}, "formation_energy_with_fermi_level_in_mid_gap_eV": 0.5, "growth_for_these_energies": {"favours_the_defect": "most", "chemical_potentials_from_elements_at_0_K_eV": {"W": -0.93}, "in_equilibrium_with": ["elemental Sn", "solid W₁₈O₄₉ from the Materials Project"]}, "unpaired_electrons": {"+6": 0, "+5": 1, "+4": 0, "+3": 1}}, "bader_charges": {"method": "Bader's partition of r²SCAN's density in our DFT code, on VASP's structures and spins, in units of e. They are usually much smaller than formal charges.", "by_the_cell's_charge": {"+6": {"guest": 3.17, "nearest_neighbours": [{"element": "O", "count": 6, "mean_charge": -1.19, "in_the_perfect_crystal": -1.31}]}, "+5": {"guest": 2.87, "nearest_neighbours": [{"element": "O", "count": 6, "mean_charge": -1.22, "in_the_perfect_crystal": -1.31}]}, "+4": {"guest": 2.57, "nearest_neighbours": [{"element": "O", "count": 4, "mean_charge": -1.2, "in_the_perfect_crystal": -1.31}]}, "+3": {"guest": 2.3, "nearest_neighbours": [{"element": "O", "count": 6, "mean_charge": -1.26, "in_the_perfect_crystal": -1.31}]}}}, "second_code": {"method": "Our DFT code repeated the stable states in r²SCAN as single points on VASP's structures and spins, with its own PAW files and its own energies of the elements. It then searched each for a lower electronic state, with the spin free and the atoms held. The structures, the band edges, any change in a larger supercell and any hydrogen-like estimate are taken from the first calculation, so those aren't checked.", "levels_above_valence_band": {"(+6/+5)": {"VASP_eV": 0.82, "dft_eV": 0.98, "difference_as_percent_of_the_gap": 5.3}, "(+5/+4)": {"VASP_eV": 1.61, "dft_eV": 1.7, "difference_as_percent_of_the_gap": 3.1}, "(+4/+3)": {"VASP_eV": 2.06, "dft_eV": 2.19, "difference_as_percent_of_the_gap": 4.5}}, "formation_energy_from_the_elements_in_mid_gap": {"dft_eV": -0.42, "difference_as_percent": -427.9}, "search_by_charge": {"+6": "It found no state more than 0.05 eV lower.", "+5": "It found no state more than 0.05 eV lower.", "+4": "It found no state more than 0.05 eV lower.", "+3": "It found no state more than 0.05 eV lower."}}, "g0w0": {"method": "Our DFT code ran G₀W₀ from r²SCAN, without spin–orbit coupling, on the host's own cell, with a k-mesh of 5×3×3, and on the defect's closed shells, with the supercell's 72 sites and one k-point. A closed shell's quasiparticle gives the level with the atoms held, and our own code corrects that for the cell's size, taking its charge as a point. VASP's energy of the relaxation that follows is added where an electron leaves, and subtracted where one arrives. A level that takes several electrons at once is the mean of its steps. These levels weren't converged in the cell's size or checked against measurements, and a d or f level can depend strongly on the functional from which G₀W₀ starts.", "host's_gap_eV": 3.28, "levels": {"(+6/+5)": {"r²SCAN's_level_as_percent_of_HSE06's_gap": 29, "G₀W₀'s_level_above_its_valence_band_eV": 0.81, "as_percent_of_its_gap": 25, "steps": [{"from_charge": 6, "to_charge": 5, "G₀W₀'s_level_with_the_atoms_held_eV": 1.85, "r²SCAN's_relaxation_energy_eV": 0.82, "change_in_a_larger_supercell_eV": -0.23}]}, "(+5/+4)": {"r²SCAN's_level_as_percent_of_HSE06's_gap": 56, "G₀W₀'s_level_above_its_valence_band_eV": 1.72, "as_percent_of_its_gap": 52, "steps": [{"from_charge": 4, "to_charge": 5, "G₀W₀'s_level_with_the_atoms_held_eV": 0.18, "r²SCAN's_relaxation_energy_eV": 2.71, "change_in_a_larger_supercell_eV": -1.17, "doubt": "The guest has a host atom's site at a charge of +5 but not at +4, so this relaxation energy includes that rearrangement."}]}, "(+4/+3)": {"r²SCAN's_level_as_percent_of_HSE06's_gap": 72, "G₀W₀'s_level_above_its_valence_band_eV": 2.06, "as_percent_of_its_gap": 63, "steps": [{"from_charge": 4, "to_charge": 3, "G₀W₀'s_level_with_the_atoms_held_eV": 2.53, "r²SCAN's_relaxation_energy_eV": 0.71, "change_in_a_larger_supercell_eV": 0.24}]}}}}, "HSE06": {"method": {"name": "HSE06 supercell at one k-point, with the atoms relaxed from where r²SCAN left them after a search in PBEsol, and also from where the other hybrid did, and from the structures that were supplied afterwards, and corrected for its size, with r²SCAN's changes of energy in a larger supercell of 144 atoms", "program": "Our DFT code, after the semilocal runs in VASP 6.6.1, with our own scripts for the search, the relaxations and the size correction", "known_error": "As it's run here, against 9 measured levels of interstitials (all in Si or Ge), this method was 0.13 eV off on average, or 12% of the gap (28% at worst), where guessing mid-gap is 26% off. Any that it didn't find in the gap (2) count as at its edge. That missed our pass mark, since it lacked over a fifth of the levels. It gave no value for 1 more. As it's run here, against 33 measured levels of 4d and 5d metals on a site (21 in Si or Ge), this method was 0.12 eV off on average, or 10% of the gap (32% at worst), and mostly too high, where guessing mid-gap is 26% off. Any that it didn't find in the gap (6) count as at its edge. That passed our mark. The tests of the method as it's run here weren't blind: the calculation, and our rules for which values count, were refined after results on those cases had been seen, though nothing was fitted to them."}, "values": {"host_band_gap_eV": 2.86, "stable_charges": null, "transition_levels": [{"charges": "+6/+5", "above_valence_band_eV": 0.99, "below_conduction_band_eV": 1.87}, {"charges": "+5/+4", "above_valence_band_eV": 1.43, "below_conduction_band_eV": 1.43}, {"charges": "+4/+3", "above_valence_band_eV": 2.1, "below_conduction_band_eV": 0.76}, {"charges": "+3/+2", "above_valence_band_eV": null, "below_conduction_band_eV": null}, {"charges": "+2/+1", "above_valence_band_eV": null, "below_conduction_band_eV": null}, {"charges": "+1/0", "above_valence_band_eV": null, "below_conduction_band_eV": null}]}}, "DD-RSH-CAM": {"method": {"name": "DD-RSH-CAM supercell at one k-point, with the atoms relaxed from where r²SCAN left them after a search in PBEsol, and also from where the other hybrid did, and from the structures that were supplied afterwards, and corrected for its size, with r²SCAN's changes of energy in a larger supercell of 144 atoms", "program": "Our DFT code, after the semilocal runs in VASP 6.6.1, with our own scripts for the search, the relaxations and the size correction", "known_error": "As it's run here, against 9 measured levels of interstitials (all in Si or Ge), this method was 0.23 eV off on average, or 20% of the gap (54% at worst), and mostly too high, where guessing mid-gap is 26% off. Any that it didn't find in the gap (2) count as at its edge. That missed our pass mark, since it lacked over a fifth of the levels. It gave no value for 1 more. As it's run here, against 31 measured levels of 4d and 5d metals on a site (21 in Si or Ge), this method was 0.17 eV off on average, or 13% of the gap (32% at worst), and mostly too high, where guessing mid-gap is 25% off. Any that it didn't find in the gap (6) count as at its edge. That passed our mark. It gave no value for 2 more. The tests of the method as it's run here weren't blind: the calculation, and our rules for which values count, were refined after results on those cases had been seen, though nothing was fitted to them."}, "values": {"host_band_gap_eV": 4.14, "stable_charges": null, "transition_levels": [{"charges": "+6/+5", "above_valence_band_eV": 1.69, "below_conduction_band_eV": 2.46}, {"charges": "+5/+4", "above_valence_band_eV": 2.39, "below_conduction_band_eV": 1.75}, {"charges": "+4/+3", "above_valence_band_eV": 3.06, "below_conduction_band_eV": 1.08}, {"charges": "+3/+2", "above_valence_band_eV": null, "below_conduction_band_eV": null}, {"charges": "+2/+1", "above_valence_band_eV": null, "below_conduction_band_eV": null}, {"charges": "+1/0", "above_valence_band_eV": null, "below_conduction_band_eV": null}]}}}, "formation_energy_from_the_elements_in_mid_gap": {"about": "The guest comes from its element at 0 K, and any atom that it replaces returns to its own, so no compound limits their chemical potentials. The Fermi level is in the middle of HSE06's gap, and each method has its own lowest charge there. The elements have r²SCAN's structures and magnetic orders in each method, but for weak moments and moves worth under 0.05 eV, and any change that r²SCAN found in a larger supercell is added in each, unless the notes on HSE06 say otherwise. Unless it's noted otherwise, the r²SCAN and rev-vdW-DF2 values are VASP's, shifted by our DFT code's difference from it on single points in r²SCAN. The HSE06 value comes from the same code and supercells as its levels, with no dispersion forces. The rev-vdW-DF2 value comes from single points in VASP on r²SCAN's structures and spins, at each charge within 0.5 eV of the lowest in r²SCAN. HSE06's and rev-vdW-DF2's formation energies haven't been checked against measurements. The shift of VASP's values is 0.55 eV downwards.", "r²SCAN": {"program": "VASP, shifted towards our DFT code", "charge": 5, "energy_eV": -0.42}, "HSE06": {"no_value": "It isn't settled in this method."}, "rev-vdW-DF2": {"program": "VASP, shifted towards our DFT code", "charge": 5, "energy_eV": -0.44}, "agreement": {"on_the_sign": "they agree", "spread_eV": 0.02, "spread_as_percent_of_the_mean_size": 5}}, "explaining_quantities": {"about": "These are for the first supercell, and the charges that came out stable, except those whose energy is only an estimate. Each functional relaxes from the last one's structure, and stops once it's predicted to gain under 8 meV more (16 in r²SCAN, after its first step), so distances may be a few hundredths of an Å off its own minimum, or still the last one's. One k-point can split bonds that should be equal, by as much as 6% for a soft centre in a narrow gap, and so a splitting of that size doesn't show a real distortion. A guest's move off its site may be false too. Orbitals are Kohn–Sham ones at the supercell's one k-point, which misses the band edges, and count from that functional's own valence-band top with no correction for the cell's charge, so they aren't transition levels. The nearest atoms needn't all be bonded.", "host_band_edges_on_r²SCAN's_structure_with_the_mean_potentials_aligned": {"r²SCAN": {"valence_band_top_eV": 0.0, "conduction_band_bottom_eV": 1.8}, "HSE06": {"valence_band_top_eV": -0.92, "conduction_band_bottom_eV": 1.93}}, "host_static_permittivity_in_r²SCAN_principal_values": [9.6, 12.0, 12.0], "r²SCAN": {"moments_and_shares": "within VASP's atomic spheres", "by_charge": {"+6": {"nearest_atoms_Å": {"O": [1.8, 1.83, 1.9, 1.9, 2.16, 2.19]}, "largest_move_of_a_host_atom_Å": 2.85, "the_cell's_moment_μB": 0, "highest_filled_orbital": {"eV": -0.22, "percent_on_the_guest": 0}, "lowest_empty_orbital": {"eV": 1.95, "percent_on_the_guest": 63}}, "+5": {"nearest_atoms_Å": {"O": [1.84, 1.89, 1.97, 1.98, 2.16, 2.16]}, "largest_move_of_a_host_atom_Å": 2.87, "the_cell's_moment_μB": 1, "moment_on_the_guest_μB": 0.83, "highest_filled_orbital": {"eV": 1.48, "percent_on_the_guest": 71}, "lowest_empty_orbital": {"eV": 2.49, "percent_on_the_guest": 6}}, "+4": {"nearest_atoms_Å": {"O": [1.86, 1.88, 1.89, 2.04, 2.29, 2.31]}, "largest_move_of_a_host_atom_Å": 0.83, "the_cell's_moment_μB": 0, "highest_filled_orbital": {"eV": 0.92, "percent_on_the_guest": 33}, "lowest_empty_orbital": {"eV": 2.15, "percent_on_the_guest": 68}}, "+3": {"nearest_atoms_Å": {"O": [1.93, 1.94, 1.96, 2.06, 2.24, 2.32]}, "largest_move_of_a_host_atom_Å": 0.71, "the_cell's_moment_μB": 1, "moment_on_the_guest_μB": 0.86, "highest_filled_orbital": {"eV": 1.91, "percent_on_the_guest": 72}, "lowest_empty_orbital": {"eV": 2.69, "percent_on_the_guest": 8}}}}, "HSE06": {"moments_and_shares": "Hirshfeld's and Voronoi's, in our DFT code", "by_charge": {"+6": {"is_settled": false, "nearest_atoms_Å": {"O": [1.79, 1.82, 1.89, 1.89, 2.16, 2.19]}, "largest_move_of_a_host_atom_Å": 2.84, "the_cell's_moment_μB": 0, "highest_filled_orbital": {"eV": -0.22, "percent_on_the_guest": 0}, "lowest_empty_orbital": {"eV": 3.36, "percent_on_the_guest": 42}}, "+5": {"is_settled": false, "nearest_atoms_Å": {"O": [1.83, 1.89, 1.97, 1.98, 2.15, 2.16]}, "largest_move_of_a_host_atom_Å": 2.87, "the_cell's_moment_μB": 1, "moment_on_the_guest_μB": 0.76, "highest_filled_orbital": {"eV": 1.69, "percent_on_the_guest": 57}, "lowest_empty_orbital": {"eV": 3.61, "percent_on_the_guest": 2}}, "+4": {"is_settled": false, "nearest_atoms_Å": {"O": [1.85, 1.87, 1.87, 2.02, 2.31]}, "largest_move_of_a_host_atom_Å": 0.81, "the_cell's_moment_μB": 0, "highest_filled_orbital": {"eV": 1.34, "percent_on_the_guest": 26}, "lowest_empty_orbital": {"eV": 3.56, "percent_on_the_guest": 42}}, "+3": {"is_settled": false, "nearest_atoms_Å": {"O": [1.92, 1.94, 1.95, 2.03, 2.27, 2.32]}, "largest_move_of_a_host_atom_Å": 0.71, "the_cell's_moment_μB": 1, "moment_on_the_guest_μB": 0.77, "highest_filled_orbital": {"eV": 2.22, "percent_on_the_guest": 58}, "lowest_empty_orbital": {"eV": 3.8, "percent_on_the_guest": 4}}}}, "DD-RSH-CAM": {"moments_and_shares": "Hirshfeld's and Voronoi's, in our DFT code", "by_charge": {"+6": {"is_settled": false, "nearest_atoms_Å": {"O": [1.76, 1.81, 1.81, 2.02, 2.03]}, "largest_move_of_a_host_atom_Å": 2.4, "the_cell's_moment_μB": 0, "highest_filled_orbital": {"eV": -0.29, "percent_on_the_guest": 0}, "lowest_empty_orbital": {"eV": 4.64, "percent_on_the_guest": 33}}, "+5": {"is_settled": false, "nearest_atoms_Å": {"O": [1.82, 1.89, 1.98, 1.99, 2.15, 2.17]}, "largest_move_of_a_host_atom_Å": 2.87, "the_cell's_moment_μB": 1, "moment_on_the_guest_μB": 0.79, "highest_filled_orbital": {"eV": 1.78, "percent_on_the_guest": 58}, "lowest_empty_orbital": {"eV": 4.96, "percent_on_the_guest": 2}}, "+4": {"is_settled": false, "nearest_atoms_Å": {"O": [1.83, 1.86, 1.86, 2.01]}, "largest_move_of_a_host_atom_Å": 0.83, "the_cell's_moment_μB": 0, "highest_filled_orbital": {"eV": 1.82, "percent_on_the_guest": 27}, "lowest_empty_orbital": {"eV": 5.01, "percent_on_the_guest": 16}}, "+3": {"is_settled": false, "nearest_atoms_Å": {"O": [1.9, 1.94, 1.94, 2.03, 2.29, 2.34]}, "largest_move_of_a_host_atom_Å": 0.72, "the_cell's_moment_μB": 1, "moment_on_the_guest_μB": 0.8, "highest_filled_orbital": {"eV": 2.32, "percent_on_the_guest": 59}, "lowest_empty_orbital": {"eV": 5.11, "percent_on_the_guest": 4}}}}}, "structure": {"host": {"relaxed_in": "r²SCAN", "relaxed_by": "our DFT code", "cell": {"a": 4.759, "c": 3.201}, "sites": [["Sn", "2a", 0, 0, 0], ["O", "4f", 0.3059, 0.3059, 0]], "starting_structure": "a measured one from the Crystallography Open Database"}, "defect_in_r²SCAN": {"supercell_vectors_Å": [[9.519, 0.0, 0.0], [0.0, 9.519, 0.0], [0.0, 0.0, 9.603]], "the_16_nearest_atoms_from_the_guest_by_charge_Å": {"+6": [["O", 0.96, 0.62, 1.39], ["O", -1.35, 1.23, -0.09], ["O", 0.86, 0.63, -1.57], ["O", -0.9, -1.11, 1.26], ["O", 1.25, -1.74, -0.28], ["O", -1.1, -0.96, -1.64], ["Sn", -0.04, -2.63, -1.69], ["Sn", -0.08, -0.3, 3.15], ["O", 1.41, 2.94, -0.09], ["Sn", -0.01, -0.05, -3.35], ["O", 3.31, 1.25, -0.12], ["O", -1.45, 1.18, 3.05], ["Sn", 2.48, 2.21, 1.51], ["Sn", -2.5, 2.17, 1.55], ["Sn", 2.42, 2.17, -1.7], ["Sn", -2.47, 2.16, -1.76]], "+5": [["O", -1.35, 1.24, -0.05], ["O", 0.97, 0.66, 1.48], ["O", 0.94, 0.71, -1.58], ["O", -0.85, -1.07, 1.44], ["O", -1.04, -0.91, -1.66], ["O", 1.29, -1.71, -0.26], ["Sn", 0.01, -2.58, -1.69], ["Sn", -0.01, -0.23, 3.17], ["Sn", 0.06, 0.02, -3.32], ["O", 1.47, 3.01, -0.05], ["O", 3.35, 1.29, -0.07], ["O", -1.33, -3.38, -0.28], ["Sn", 2.46, 2.19, 1.56], ["O", -1.42, 1.25, 3.12], ["Sn", -2.44, 2.2, 1.6], ["Sn", 2.45, 2.18, -1.66]], "+4": [["O", 0.45, -1.81, -0.01], ["O", 0.65, 0.82, 1.57], ["O", 0.65, 0.81, -1.57], ["O", -1.39, 1.49, -0.01], ["O", -1.65, -0.79, 1.37], ["O", -1.66, -0.79, -1.39], ["Sn", 2.65, -0.3, -0.01], ["Sn", -3.05, 0.01, -0.01], ["Sn", -0.54, 2.59, 1.67], ["Sn", -0.54, 2.59, -1.68], ["Sn", -0.61, -2.64, 1.66], ["Sn", -0.61, -2.64, -1.68], ["O", 0.45, 3.26, -0.01], ["O", 0.41, -1.54, 3.13], ["O", 0.41, -1.54, -3.14], ["O", 2.92, -0.98, 1.81]], "+3": [["O", 0.44, -1.88, 0.04], ["O", 0.71, 0.87, -1.58], ["O", 0.71, 0.85, 1.62], ["O", -1.38, 1.52, 0.02], ["O", -1.61, -0.79, -1.35], ["O", -1.64, -0.8, 1.43], ["Sn", 2.57, -0.29, 0.02], ["Sn", -3.02, 0.01, 0.03], ["Sn", -0.49, 2.59, -1.66], ["Sn", -0.49, 2.57, 1.7], ["Sn", -0.56, -2.66, -1.62], ["Sn", -0.56, -2.65, 1.69], ["O", 0.49, 3.27, 0.02], ["O", 0.46, -1.56, -3.1], ["O", 0.46, -1.56, 3.16], ["O", 3.01, -0.95, -1.78]]}}}, "notes": {"on all the methods": ["Charges from +6 to +2 were calculated, in a supercell of 72 atoms whose images lie 9.5 Å apart. There, at one mean-value k-point, away from Γ, VASP relaxed 79 defect structures with PBEsol, and then, with r²SCAN, the best at each charge that the defect held. A relaxation stops, often at its first step in the second functional, once it is predicted to gain under 4 meV more in the first or 8 meV in the second (16 after its first step), and that gain is counted. One that runs out of steps may have up to 50 meV left. The size correction (after Kumagai and Oba) uses a static permittivity of 9.6 to 12.0 by axis. Of the structures in PBEsol, 48 began from random places, at charges of +6, +5, +4 and +3. Where PBEsol left other forms near the best there, the lowest few were relaxed in r²SCAN too. Last, four in PBEsol began from the best structure of a nearby charge. That stage, with its finds carried to nearby charges, lowered the first supercell's own state by 1.01 eV at +6 and 0.74 eV at +5. After all that, two more structures were supplied, since other runs of ours suggested a lower state or a further stable charge. At +6 and +5 there were two that we had reached by relaxations, at this charge or others, from a starting structure with the guest in a host atom's place and that atom beside it. Each was relaxed in r²SCAN in the first supercell and, if it was sound there, in the larger one, which decides. That lowered r²SCAN's own state by 0.26 eV at +6 and 0.56 eV at +5. Each form that we had reached so was also tried in PBEsol at any nearby charge where it seemed promising, and only the best were supplied.", "But for what was supplied, only its likeliest places and some random ones were calculated, so a lower one may have been missed.", "A guest that takes a host atom's site, and leaves that atom between the others, can count as this defect too, but the search often misses such forms. The values aren't compared with those of the two as separate defects, which may cost less.", "At a charge of +6 and +5 it has in effect taken one Sn's site in the first supercell, so the atom without a site is the host's.", "Only the nearest neighbours are listed, so longer bonds may be left out.", "Every value leaves out spin–orbit coupling, which in r²SCAN hardly changes the host's gap. It is strong in the 5d shell of W, so any level or spin that involves that shell is less sure.", "The host was relaxed with its symmetry kept. On a coarser k-mesh that both codes took, VASP's gap with the supercell's PAW files differs from our DFT code's in HSE06 by −0.016 eV (−0.5%), and in DD-RSH-CAM by −0.038 eV (−0.9%).", "DD-RSH-CAM's share of exact exchange comes from the electronic permittivity in r²SCAN, and wasn't made self-consistent. Fitted to the screening in the random-phase approximation on r²SCAN's bands, its inverse range is 1.46 Å⁻¹.", "The search can still miss a lower structure. In 91 settled defects of a random sample, twelve further random starting structures at each charge that they held lowered the least energy at some Fermi level by over 0.1 eV in 11, in r²SCAN's first supercell. The median of those falls was 0.4 eV (17% of the gap), and the largest 1.9 eV. Counting unstable charges too, 27 of 424 states fell by over 0.1 eV. This record's values include no such further random structures.", "To scale any error here, 0.1 eV is 3.5% of this crystal's gap in HSE06. The tests and other runs of ours that the methods' notes cite mostly used earlier builds of the programs."], "on r²SCAN": ["Aligned by the mean electrostatic potential, HSE06's valence-band top lies 0.92 eV below r²SCAN's, and its conduction-band bottom 0.13 eV above r²SCAN's, whose gap is 1.80 eV with the supercell's settings. Unless it is said below, a deep level stays put while those edges move, so its depth changes by that edge's shift.", "With r²SCAN, VASP also relaxed the states that are stable or nearly so in a larger supercell, of 144 atoms whose images lie 13.5 Å apart, and corrected them likewise. That changed their energies by +1.06 eV at +6, +0.83 eV at +5, −0.34 eV at +4 and −0.11 eV at +3. The results include those changes, while the structures are the first cell's. Any other charge takes the change of the nearest one that was repeated. Counting from the valence-band top, the first cell alone gave (+6/+5) at 1.05 eV; (+5/+3) at 2.30 eV; (+3/+2) not settled; (+2/+1) not settled; (+1/0) not settled. A still larger cell might move (+6/+5), (+5/+4), (+4/+3) and the formation energy by up to as much again, either way.", "The level (+3/+2) isn't given: a further electron may well be held like the one before it, but this method can't show how deeply. It isn't known whether the defect can turn negative.", "At a charge of +4, it has 4 O at 1.86 to 2.04 Å, and one Sn atom has moved 0.8 Å away from it. At a charge of +3, with one unpaired electron and 82% of the atoms' spin on one W, it has 6 O at 1.93 to 2.32 Å, and one Sn atom has moved 0.7 Å away from it. At a charge of +5, with one unpaired electron and 81% of the atoms' spin on one W, it has 6 O at 1.84 to 2.16 Å, and one Sn atom has moved 2.9 Å away from it. At a charge of +6, it has 6 O at 1.80 to 2.19 Å, and one Sn atom has moved 2.8 Å away from it.", "From its element at 0 K, whatever else that would form, it costs 0.93 eV less.", "At a charge of +4 the defect can capture a hole from the valence-band top, which frees 1.61 eV. Its luminescence isn't settled, since its relaxation energy depends too much on the supercell. The atoms then rearrange, by 34.3 amu^½ Å in mass-weighted distance. An atom moves by 1.5 Å or more, even to the nearest copy of the final structure. Any error in HSE06's gap passes into these energies. So this capture's relaxation may include a step from one well to another, which one pair of parabolas doesn't describe, and no phonon energy, Huang–Rhys factor, barrier or width is given. The guest has a host atom's site at a charge of +5 but not at +4, so the zero-phonon line and any relaxation energy include that rearrangement, which a capture may not bring about.", "Where W has a partly filled d or f shell, its levels are less sure, since r²SCAN misplaces such a shell. At a charge of +6 the correction for the cell's size is 6.2 eV. It takes the charge as a point, and hasn't been tested here at so high a charge, so what rests on that state is less sure than usual.", "These further numbers aren't settled. A state at a charge of +2 isn't counted, since some of the charge is in a band. If it is counted, then by r²SCAN's own states, at +6, +5, +4, +3 and +2, (+3/+2) lies 0.36 eV inside the conduction band. A carrier in a wide orbital is counted from its band edge there, and moves with it from r²SCAN to HSE06. The energy of so spread an electron depends on the cell. At its one k-point, the perfect crystal's lowest empty level lies 0.97 eV above the conduction-band bottom.", "Whether a charge more negative than +2 is stable isn't known, since that turns on an energy that this method can't give.", "These numbers aren't settled, and are only for information. With the Fermi level at the valence-band top, the formation energy came out at −0.33 eV or less at a charge of +2, 2.43 eV or less at +1 and 5.25 eV or less at 0. A bound isn't a run's energy, but that of the next charge with a weakly bound carrier added.", "O₂ is taken as no richer than at 1000 K and 1 bar, and all else is at 0 K. With the Fermi level less than 1.32 eV above the valence-band top its energy is below zero, so it would form until it had pushed the Fermi level back.", "The size correction reaches 6.2 eV in the first supercell, so the energy at a charge of +6, +5, +4 and +3 is less sure. The level (+6/+5) lies inside r²SCAN's own valence band, and would leave the gap if it moved with that edge to HSE06's. HSE06 often makes so wide a gap too narrow, by a few tenths of an eV or, in the widest, by over 2 eV, so levels may lie further from one edge or both than is given, and one just inside the true gap may be missed. The edges' error also passes into the formation energies of charged states, and of those with a shallow or localised carrier.", "The chemical potentials rest on energies at 0 K in r²SCAN, by our DFT code, of the elements, the host and any competing phases, each relaxed within its symmetry and searched for lower magnetic states in small cells. Those phases were picked from lists of known and predicted crystals by earlier calculations and learned potentials' estimates, so one may have been missed. Unmeasured cells that seem to be only the host with a little of the guest weren't counted."], "on HSE06": ["Our DFT code then relaxed the perfect cell and eight of the defect's structures in HSE06, on the same lattice. The perfect cell's atoms hardly moved. The valence-band top and the gap of 2.86 eV are HSE06's by our DFT code for the crystal's own cell, whose atoms were relaxed likewise, but on a k-mesh and with its symmetry kept. That widened the gap by 0.01 eV.", "At each structure's end our DFT code searched for a lower electronic state, with the net spin free. The atoms were held in that search, so it can miss a state that is lower only once they have moved. At a charge of +2 it found a state 0.28 eV lower, with a net moment of 0.0 μB, which isn't counted, since a carrier is in a band or a wide orbital there, which gains too much by exchange with itself in so small a cell.", "At a charge of +5 the defect was also relaxed from the structure and spin that it has in DD-RSH-CAM, which gave a lower state than it had until then. Last, this hybrid relaxed the defect straight from each supplied structure. At +6 and +5 that gave the state that counts, whose gain on relaxing is from there.", "With r²SCAN, VASP also relaxed the states that are stable or nearly so in a larger supercell, of 144 atoms whose images lie 13.5 Å apart, and corrected them likewise. That changed their energies by +1.06 eV at +6, +0.83 eV at +5, −0.34 eV at +4 and −0.11 eV at +3. HSE06 wasn't run in that cell, and its energies at those charges are given the same changes. A still larger cell might move a level by up to as much again, either way. Any other charge takes the change of the nearest one that was repeated.", "As the Fermi level rises through the gap, the defect's charge seems to go from +6 to +5, then +4, then +3, then +2, then +1, then 0. (+6/+5) lies 0.99 eV above the valence-band top and 1.87 eV below the conduction-band bottom. (+5/+4) lies 1.43 eV above the valence-band top and 1.43 eV below the conduction-band bottom. (+4/+3) lies 2.10 eV above the valence-band top and 0.76 eV below the conduction-band bottom. (+3/+2) isn't settled: at a charge of +2, a further electron may well be held like the one before it, but this method can't show by how much. (+2/+1) isn't settled: at a charge of +2, a further electron may well be held like the one before it, but this method can't show by how much. (+1/0) isn't settled: at a charge of +1, a further electron may well be held like the one before it, but this method can't show by how much. It isn't known whether the defect can turn negative.", "Counting from the valence-band top, the study from r²SCAN's energies, in HSE06's gap of 2.85 eV on r²SCAN's structure, has (+6/+5) at 0.82 eV; (+5/+4) at 1.61 eV; (+4/+3) at 2.06 eV; (+3/+2) not settled; (+2/+1) not settled; (+1/0) not settled. Not all of that study's levels are settled.", "At a charge of +4, it has 4 O at 1.85 to 2.02 Å, and one Sn atom has moved 0.8 Å away from it. At a charge of +5, with one unpaired electron and 75% of the atoms' spin on one W, it has 6 O at 1.83 to 2.16 Å, and one Sn atom has moved 2.9 Å away from it. At a charge of +3, with one unpaired electron and 75% of the atoms' spin on one W, it has 6 O at 1.92 to 2.32 Å, and one Sn atom has moved 0.7 Å away from it. At a charge of +6, it has 5 O at 1.79 to 2.16 Å, and one Sn atom has moved 2.8 Å away from it.", "The defect's own relaxation in HSE06 gained 0.05 eV at +6, 0.04 eV at +5, 0.05 eV at +4, 0.05 eV at +3 and 0.12 eV at +2.", "At a charge of +4 the defect can capture a hole from the valence-band top, which frees 1.43 eV. Its luminescence isn't settled, since its relaxation energy depends too much on the supercell. The atoms then rearrange, by 34.1 amu^½ Å in mass-weighted distance. An atom moves by 1.5 Å or more, even to the nearest copy of the final structure. Any error in HSE06's gap passes into these energies. So this capture's relaxation may include a step from one well to another, which one pair of parabolas doesn't describe, and no phonon energy, Huang–Rhys factor, barrier or width is given. The guest has a host atom's site at a charge of +5 but not at +4, so the zero-phonon line and any relaxation energy include that rearrangement, which a capture may not bring about.", "Where W has a partly filled d or f shell, its levels are less sure, since its starting structures and spins come mostly from semilocal functionals, and a hybrid too can misplace such a shell. At a charge of +6 the correction for the cell's size is 4.7 eV. It takes the charge as a point, and hasn't been tested here at so high a charge, so what rests on that state is less sure than usual.", "These further numbers aren't settled. By HSE06's own states, at +6, +5, +4, +3 and +2, (+3/+2) lies 0.62 eV inside the conduction band.", "HSE06 often makes so wide a gap too narrow, by a few tenths of an eV or, in the widest, by over 2 eV, so levels may lie further from one edge or both than is given, and one just inside the true gap may be missed."], "on DD-RSH-CAM": ["Our DFT code then relaxed the perfect cell and eight of the defect's structures in DD-RSH-CAM, on the same lattice. The perfect cell's atoms moved by up to 0.01 Å, which gained 0.02 eV, and the defect's structures were given the same moves beforehand. The valence-band top and the gap of 4.14 eV are DD-RSH-CAM's by our DFT code for the crystal's own cell, whose atoms were relaxed likewise, but on a k-mesh and with its symmetry kept. That widened the gap by 0.02 eV. DD-RSH-CAM's share of exact exchange falls from 100% at short range to 24% at long range, which is the inverse of the crystal's electronic permittivity, and is half way between at 0.3 Å.", "At each structure's end our DFT code searched for a lower electronic state, with the net spin free. The atoms were held in that search, so it can miss a state that is lower only once they have moved. At a charge of +2 it found a state 0.41 eV lower, with a net moment of 0.0 μB, which isn't counted, since a carrier is in a band or a wide orbital there, which gains too much by exchange with itself in so small a cell.", "At a charge of +5 the defect was also relaxed from the structure and spin that it has in HSE06, which gave a lower state than it had until then. Last, this hybrid relaxed the defect straight from each supplied structure. At +5 that gave the state that counts, whose gain on relaxing is from there. At +6 that gave no clearly lower state that is counted.", "With r²SCAN, VASP also relaxed the states that are stable or nearly so in a larger supercell, of 144 atoms whose images lie 13.5 Å apart, and corrected them likewise. That changed their energies by +1.06 eV at +6, +0.83 eV at +5, −0.34 eV at +4 and −0.11 eV at +3. DD-RSH-CAM wasn't run in that cell, and its energies at those charges are given the same changes. A still larger cell might move a level by up to as much again, either way. Any other charge takes the change of the nearest one that was repeated. But the hybrid's state takes +0.45 eV at +6 instead, which is r²SCAN's change for another of its structures or spins.", "As the Fermi level rises through the gap, the defect's charge seems to go from +6 to +5, then +4, then +3, then +2, then +1, then 0. (+6/+5) lies 1.69 eV above the valence-band top and 2.46 eV below the conduction-band bottom. (+5/+4) lies 2.39 eV above the valence-band top and 1.75 eV below the conduction-band bottom. (+4/+3) lies 3.06 eV above the valence-band top and 1.08 eV below the conduction-band bottom. (+3/+2) isn't settled: at a charge of +2, a further electron may well be held like the one before it, but this method can't show by how much. (+2/+1) isn't settled: at a charge of +2, a further electron may well be held like the one before it, but this method can't show by how much. (+1/0) isn't settled: at a charge of +1, a further electron may well be held like the one before it, but this method can't show by how much. It isn't known whether the defect can turn negative.", "Counting from the valence-band top, the study from r²SCAN's energies, in HSE06's gap of 2.9 eV, has (+6/+5) at 0.82 eV; (+5/+4) at 1.61 eV; (+4/+3) at 2.06 eV; (+3/+2) not settled; (+2/+1) not settled; (+1/0) not settled. That puts (+6/+5) 2.03 eV, (+5/+4) 1.25 eV and (+4/+3) 0.79 eV below HSE06's conduction-band bottom. Not all of that study's levels are settled.", "At a charge of +4, it has 4 O at 1.83 to 2.01 Å, and one Sn atom has moved 0.8 Å away from it. At a charge of +5, with one unpaired electron and 77% of the atoms' spin on one W, it has 6 O at 1.82 to 2.17 Å, and one Sn atom has moved 2.9 Å away from it. At a charge of +3, with one unpaired electron and 77% of the atoms' spin on one W, it has 5 O at 1.90 to 2.29 Å, and one Sn atom has moved 0.7 Å away from it. At a charge of +6, it has 5 O at 1.76 to 2.03 Å, and one Sn atom has moved 2.4 Å away from it.", "The defect's own relaxation in DD-RSH-CAM gained 0.32 eV at +6, 0.13 eV at +5, 0.17 eV at +4, 0.16 eV at +3 and 0.29 eV at +2.", "At a charge of +4 the defect can capture a hole from the valence-band top, which frees 2.39 eV. Its luminescence isn't settled, since its relaxation energy depends too much on the supercell. The atoms then rearrange, by 33.9 amu^½ Å in mass-weighted distance. An atom moves by 1.5 Å or more, even to the nearest copy of the final structure. Any error in DD-RSH-CAM's gap passes into these energies. So this capture's relaxation may include a step from one well to another, which one pair of parabolas doesn't describe, and no phonon energy, Huang–Rhys factor, barrier or width is given. The guest has a host atom's site at a charge of +5 but not at +4, so the zero-phonon line and any relaxation energy include that rearrangement, which a capture may not bring about.", "Where W has a partly filled d or f shell, its levels are less sure, since its starting structures and spins come mostly from semilocal functionals, and a hybrid too can misplace such a shell. At a charge of +6 the correction for the cell's size is 5.2 eV. It takes the charge as a point, and hasn't been tested here at so high a charge, so what rests on that state is less sure than usual.", "These further numbers aren't settled. By DD-RSH-CAM's own states, at +6, +5, +4, +3 and +2, (+3/+2) lies 0.44 eV inside the conduction band.", "In our tests on oxides of Zn, Cd or main-group metals, DD-RSH-CAM's gap was usually wider than the measured one, in nine of them by 0.7 eV on average. So this gap may be too wide, and levels may lie nearer one edge or both than is given."]}, "run_times": ["HSE06 single point, with a search for lower states, in our DFT code (72 atoms): 282 s on 8 vCPUs (AMD EPYC).", "HSE06 relaxation, with a search for lower states, in our DFT code (72 atoms): 135 s on 8 vCPUs (AMD EPYC).", "HSE06 band edges of the host in our DFT code (6 atoms): 7 s on 16 vCPUs (AMD EPYC).", "HSE06 relaxation of the host's own cell in our DFT code (6 atoms): 16 s on 8 vCPUs (AMD EPYC).", "HSE06 band edges of the host in our DFT code (6 atoms): 15 s on 8 vCPUs (AMD EPYC).", "HSE06 relaxation, with a search for lower states, in our DFT code, 6 runs (73 atoms): 18 to 30 s each on one H200.", "DD-RSH-CAM single point, with a search for lower states, in our DFT code (72 atoms): 334 s on 8 vCPUs (AMD EPYC).", "DD-RSH-CAM relaxation, with a search for lower states, in our DFT code (72 atoms): 217 s on 8 vCPUs (AMD EPYC).", "DD-RSH-CAM band edges of the host in our DFT code (6 atoms): 11 s on 16 vCPUs (AMD EPYC).", "DD-RSH-CAM relaxation of the host's own cell in our DFT code (6 atoms): 16 s on 8 vCPUs (AMD EPYC).", "DD-RSH-CAM band edges of the host in our DFT code (6 atoms): 15 s on 8 vCPUs (AMD EPYC).", "DD-RSH-CAM relaxation, with a search for lower states, in our DFT code, 7 runs (72 to 73 atoms): 15 to 59 s each on one H200.", "HSE06 relaxation, with a search for lower states, in our DFT code, 3 runs (73 atoms): 16 to 25 s each on one H100.", "HSE06 single point, with a search for lower states, in our DFT code (73 atoms): 15 s on one H100.", "DD-RSH-CAM relaxation, with a search for lower states, in our DFT code, 3 runs (73 atoms): 30 to 39 s each on one H100.", "DD-RSH-CAM single point, with a search for lower states, in our DFT code (73 atoms): 25 s on one H100.", "HSE06 single point of a reference in our DFT code (1 atoms): 19 s on 8 vCPUs (AMD EPYC).", "r²SCAN single point, with a search for lower states, in our DFT code, 5 runs (72 to 73 atoms): 32 to 199 s each on 8 vCPUs (AMD EPYC, Intel Xeon).", "r²SCAN single point of a reference in our DFT code (1 atoms): 4 s on 8 vCPUs (AMD EPYC).", "G₀W₀ of the host in our DFT code (6 atoms): 6 s on 16 vCPUs (AMD EPYC).", "G₀W₀ of a doped supercell in our DFT code, 2 runs (73 atoms): 181 to 249 s each on 16 vCPUs (AMD EPYC, AMD EPYC 9755)."]}